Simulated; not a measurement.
{"material": "amorphous Ta₃₈Al₃₁Hf₃₁ oxide", "nominal_atomic_percent": {"Al": 10.21, "Hf": 10.21, "O": 67.05, "Ta": 12.52}, "how_its_cells_were_made": "The learned potential PET-MAD-S 1.6 cooled 6 melts of about 97 atoms (starting temperature 3800 to 4400 K) at 84 to 97 K/ps, with its pressure corrected to DFT's, to 45% of their starting temperature, and then to 300 K in a few ps. VASP, in r²SCAN+rVV10 without spin, then relaxed each glass's atoms and volume at 0 K. Springs kept the hot anions from pairing. So fast a quench leaves more disorder than a real glass has, and the composition may really crystallise or unmix.", "cell": "Number 5 of 6. One cell's values scatter about the glass's.", "atoms_in_the_cell": {"Al": 10, "Hf": 10, "O": 65, "Ta": 12}, "structure": {"method": "A learned potential's quench, last relaxed in r²SCAN+rVV10 by our DFT code.", "cubic_cell_side_angstrom": 10.937, "positions_angstrom": {"Al": [[8.12, 4.9, 7.98], [5.95, 5.56, 10.56], [1.17, 3.29, 0.62], [2.87, 5.42, 10.52], [6.74, 10.74, 5.53], [7.86, 7.89, 0.73], [9.36, 2.99, 10.18], [8.1, 6.93, 3.6], [3.01, 7.4, 2.08], [5.72, 9.78, 8.38]], "Hf": [[10.66, 5.95, 9.99], [5.3, 7.98, 5.42], [1.38, 1.5, 6.51], [4.88, 5.18, 7.85], [5.59, 5.02, 2.88], [6.67, 3.11, 5.48], [3.31, 3.53, 4.66], [1.24, 0.88, 9.86], [4.22, 2.63, 0.86], [1.31, 5.17, 7.23]], "O": [[8.28, 6.48, 7.16], [7.0, 10.06, 9.49], [8.1, 0.42, 6.67], [3.31, 8.04, 5.09], [5.3, 6.81, 6.96], [1.82, 4.76, 4.2], [4.19, 3.16, 9.5], [0.31, 4.87, 0.49], [5.17, 4.44, 4.89], [0.47, 2.45, 2.02], [0.82, 6.62, 5.74], [9.56, 6.76, 4.6], [5.57, 4.36, 0.89], [4.36, 5.84, 9.69], [3.36, 2.22, 6.21], [3.19, 4.87, 6.74], [5.75, 1.46, 0.05], [9.22, 7.25, 10.69], [8.71, 3.5, 0.8], [8.59, 9.55, 0.41], [2.37, 1.56, 8.34], [6.45, 10.02, 1.52], [8.26, 0.91, 1.53], [2.41, 10.08, 10.05], [6.48, 6.98, 0.43], [0.16, 9.01, 6.05], [10.71, 6.46, 7.93], [5.4, 9.82, 4.28], [3.56, 9.05, 2.02], [2.41, 10.49, 6.36], [2.83, 7.09, 0.32], [7.06, 3.36, 3.44], [1.68, 5.34, 9.22], [4.99, 0.44, 8.3], [5.52, 3.33, 7.23], [10.69, 0.64, 5.41], [2.75, 4.17, 0.73], [1.68, 1.98, 4.41], [0.11, 2.52, 10.25], [2.33, 7.94, 7.93], [9.36, 4.49, 9.21], [10.82, 10.58, 10.68], [4.19, 6.35, 2.75], [8.08, 3.85, 6.61], [8.39, 8.22, 2.45], [0.68, 7.92, 10.1], [7.85, 10.58, 4.09], [10.43, 10.69, 2.84], [9.46, 2.49, 3.86], [6.69, 5.08, 9.01], [4.15, 3.43, 2.85], [4.27, 0.97, 2.2], [6.51, 6.94, 4.27], [0.06, 0.5, 7.95], [8.35, 1.63, 9.76], [9.7, 9.11, 8.28], [5.97, 1.34, 5.39], [8.7, 8.94, 6.01], [6.04, 9.46, 6.66], [1.37, 7.21, 2.76], [0.71, 3.39, 6.8], [4.59, 8.7, 9.2], [2.38, 1.8, 0.28], [7.78, 5.54, 2.56], [10.25, 4.9, 3.0]], "Ta": [[0.05, 1.48, 3.52], [8.6, 10.27, 2.47], [4.24, 2.05, 8.0], [2.86, 8.38, 9.73], [8.72, 3.81, 2.58], [0.53, 6.02, 3.88], [9.72, 10.54, 6.74], [10.08, 9.02, 10.09], [2.02, 8.74, 6.25], [9.71, 7.41, 6.48], [4.89, 10.23, 2.52], [7.28, 0.49, 10.77]]}}, "density": {"method": "The volume that VASP's r²SCAN+rVV10 gave after the learned potential's quench.", "known_error": "It was 4% from the measured density (root mean square) in 45 oxide glasses and dense films.", "g_per_cm3": 6.68}, "thermal_conductivity": {"method": "Calculated by the harmonic theory of Allen and Feldman, in r²SCAN+rVV10 without spin, by our plane-wave PAW DFT code. That relaxed the cell's atoms again at its volume, to 0.003 eV/Å, and found its force constants by perturbation theory, at 500 eV and Γ. They were interpolated to 4×4×4 wavevectors, with the long-ranged forces of the Born charges. A mode's diffusivity sums its couplings to the others by the heat flux, and we gave that sum's delta function a Gaussian's standard deviation of 1.2 meV, which is four spacings of the lower half of the modes. The modes have Bose–Einstein statistics, and the structure is frozen at every temperature. Anharmonicity, the long free paths of sound waves, any electrons' heat and a film's interfaces are left out.", "known_error": "It usually reads low, and it failed its check on films. For about 55 bulk oxide glasses at room temperature, it gave a median 0.8 of the measured value, and 0.65 to 1.1 for eight in ten. About a quarter of those were measured as diffusivities, which we multiplied by our own heat capacities. For 19 oxide and nitride films the median was 0.8 too, but that range was 0.5 to 1.6, and it predicted the changes between one laboratory's films no better than assuming none. In–Zn and In–Ga–Zn oxides read 0.45 to 0.75, and no oxide of Hf or Zr could be checked. Other temperatures are nearly unchecked, and the cold values can be much lower still, as Si₃N₄'s was at 100 K.", "at_300_k_w_per_m_k": 0.667, "along_x_y_and_z_at_300_k_w_per_m_k": [0.663, 0.69, 0.649], "by_temperature_w_per_m_k": {"100 K": 0.34, "150 K": 0.462, "200 K": 0.55, "250 K": 0.617, "300 K": 0.667, "400 K": 0.735, "500 K": 0.775, "600 K": 0.8}}, "dielectric_response": {"method": "Perturbation theory in r²SCAN+rVV10 by our DFT code, on a shifted 2×2×2 mesh, with the ions' part from the harmonic modes at Γ. One soft mode can dominate that part in a cell.", "known_error": "These weren't themselves checked against measurements. In 356 oxide cells both constants were a median 2% above those of a method in VASP, whose static constant erred by about 25% against measured oxides. That one was 1.6 to 1.8 times too high for five of nine films with much La or Zr, and only 0.4 to 0.6 of the four highest measured constants, those of Nb₂O₅, SrTa₂O₆, LaLuO₃ and a bismuth borate.", "electronic_dielectric_constant": 3.58, "static_dielectric_constant": 12.3, "mean_born_charges_e": {"Al": 3.16, "Hf": 4.84, "O": -2.16, "Ta": 5.03}}, "run_times": ["r²SCAN+rVV10 relaxation, perturbation theory with a field and Allen–Feldman sums in our DFT code (97 atoms): 617 s on 16 vCPUs (AMD EPYC)."]}